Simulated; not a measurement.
{"formula": "CaPd2Al10", "space_group": "Cmcm", "property": "optical response and colour of a metal", "method": {"name": "r²SCAN", "program": "dft", "known_error": "In our tests on 21 metals, its reflectance near 633 nm missed the measured one by 4 percentage points in the median, but by 19 to 28 in copper, TiN and AuAl₂, and in an earlier test by 38 in VN."}, "notes": ["The spectrum is that of independent particles, without local fields or spin–orbit coupling. The free electrons' damping isn't calculated, but taken as 0.1 eV. The transitions between bands are smeared by 0.1 eV, and their lifetimes, which would smooth peaks and dips, are left out.", "A reflectance is a flat surface's at normal incidence, and the colour is that of its mirror reflection in daylight. They and ε are means over polarisations. The film is free-standing and has that mean ε, and the sunlight is AM1.5G. The sphere is far smaller than the wavelength, and a value for a range is a mean over photon energy.", "The lowest plasmon is taken as the first energy at which ε₁ rises through zero with an ε₂ under 2, or under 5 if that zero is sharp. The strongest peak of energy loss can lie far higher. Over 8 eV ε₁ often grazes zero, so the plasmon can be many eV wide, and another zero could have counted. Its energy hasn't been tested against measurement."], "structure": {"cell": {"a": 9.091, "b": 10.305, "c": 9.251}, "sites": [["Ca", "4c", 0, 0.1235, 0.25], ["Pd", "8d", 0.25, 0.25, 0], ["Al", "8e", 0.2204, 0, 0], ["Al", "8f", 0, 0.1597, 0.6038], ["Al", "8f", 0, 0.3856, 0.0629], ["Al", "8g", 0.1439, 0.6212, 0.25], ["Al", "8g", 0.2341, 0.3696, 0.25]], "relaxed_in": "r²SCAN", "starting_structure": "a calculated one from the Alexandria database"}, "values": {"unscreened_plasma_energy_of_free_electrons_eV": 3.84, "least_unscreened_plasma_energy_over_polarisations_eV": 2.71, "polarisation_of_plasmon_and_onset": "along c", "lowest_plasmon_eV": 15.86, "interband_onset_eV": null, "reflectance_percent": {"450 nm": 70, "550 nm": 68, "633 nm": 71, "650 nm": 71}, "permittivity_at_633_nm": {"ε1": -16, "ε2": 33}, "interband_ε2": {"0.5 eV": 127, "0.75 eV": 84, "1 eV": 62, "1.25 eV": 53, "1.5 eV": 46, "2 eV": 31, "3 eV": 16, "5 eV": 5.1}, "plasmonic_quality_−ε1/ε2_at_633_nm": 0.48, "colour_CIELAB": {"L*": 86, "a*": 1, "b*": 0, "C*": 1}, "sunlight_absorbed_by_an_opaque_piece_percent": 29, "daylight_through_a_10_nm_film_percent": 13, "width_of_hyperbolic_range_eV": 0.0, "absorption_of_a_small_sphere_in_water_um2_per_um3": {"400 to 700 nm": 9.3, "700 to 1350 nm": 2.8}, "mean_interband_ε2_from_800_to_2500_nm": 70}, "ground_state": {"method": "r²SCAN", "program": "dft", "energy_above_hull_meV_per_atom": 36, "magnetic_order": "none"}, "notes_on_the_results": {"notes": ["The free electrons' plasma energy is 3.84 eV (4.0 along a, 2.7 along b and 4.5 along c). The plasmon is given for light polarised along c, where the crystal conducts best. With the transitions between bands, the lowest plasmon lies at 15.86 eV, where that polarisation's ε₁ rises through zero and ε₂, with the free electrons' part, is 0.32.", "For light polarised along c, the ε₂ of the transitions between bands is already over 1 at 0.3 eV, the lowest energy that is looked at, so no onset is given. A clear window, in which it stays under 1 just above the plasmon, is looked for only where the plasmon lies under 5 eV.", "At 633 nm, depending on the polarisation, it reflects 70% along a, 69% along b and 74% along c, a contrast of 5 points.", "The absorption of a small sphere of it in water has no strong, clear peak between 0.5 and 5 eV, but rises to 91 μm² per μm³ by 5 eV. The sphere's plasmon needs ε₁ near −3.5 and a small ε₂.", "From 0.3 eV, the lowest energy that is looked at, to 1.25 eV, ε₁ is negative for one polarisation and positive for another. But to count as hyperbolic it has to be larger in size than ε₂ in both, and no such range is 0.05 eV wide. Within that stretch it comes nearest at 0.88 eV, where ε is −26 + 74i along a, 7.6 + 70i along b and −42 + 66i along c."]}, "run_times": {"this_property": ["r²SCAN single point with independent-particle optics (26 atoms, 150 k-points, 75-point k-mesh for the optics, 237 bands, k·p interpolation between the k-points): 70 s on 16 vCPUs (AMD EPYC)."]}}